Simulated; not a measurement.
{"formula": "Mo2NCl7", "space_group": "P-1", "property": "surface energy and band edges", "of": {"face": "(1 0 -1)", "termination": "half a plane of N, with 2 Cl at 0.54 Å, 2 Cl at 1.35 Å, MoCl2 at 1.58 Å, Mo at 1.72 Å, 2 Cl at 2.14 Å, Mo at 2.54 Å, MoCl2 at 2.71 Å, 2 Cl at 2.93 Å, 2 Cl at 3.74 Å, 2 N at 4.26 Å, 2 Cl at 4.77 Å, 2 Cl at 5.58 Å, MoCl2 at 5.80 Å and Mo at 5.97 Å beneath it as cut"}, "method": {"name": "r²SCAN+U+rVV10 (U = 2.7 eV on Mo) on a slab, with HSE06 for the band edges that are marked so", "program": "dft", "known_error": "Magnets with a gap are untested, and on ten faces of other crystals ionisation energies were on average 0.8 eV too low in r²SCAN and 0.4 eV off in HSE06, and up to 1.7 and 1.1 too low. No slab in those tests had a U."}, "notes": ["The slab was started in the crystal's magnetic order, and no other was tried at the face.", "The band edges are the crystal's own, and leave out the face's states in the gap.", "Layers, chains or molecules can stay where the learned potential left them, with forces under the limit, so the outer atoms' moves are unsure.", "The moments are sizes, for each element's outermost atoms, however deep those lie. Each is within a sphere whose radius is about 0.4 of its atom's shortest bond, so a change in that bond at the face changes the value by that alone.", "The cut leaves half of one plane on each side, and a face that ends in a whole plane can have very different values.", "The cut breaks 1.6 Mo–N (1.71 Å) bonds per nm², for the two new faces together.", "The slab is bare and stoichiometric. A learned potential (PET-OMat) chose its cut and starting positions, from which r²SCAN+U+rVV10 relaxed it, with its middle held. A reconstruction may have been missed.", "The remaining notes are on the crystal's structure and ground state.", "r²SCAN+U+rVV10 can choose the wrong magnetic order, or give one to a crystal that really has none."], "caution": "Some of these results are doubtful; see the notes after them.", "structure": {"cell": {"a": 9.055, "b": 10.03, "c": 12.803, "alpha": 101.59, "beta": 110.77, "gamma": 99.58}, "sites": [["Mo", "2i", 0.0287, 0.4249, 0.2313], ["Mo", "2i", 0.1318, 0.9265, 0.8323], ["Mo", "2i", 0.3562, 0.0702, 0.6745], ["Mo", "2i", 0.4494, 0.5687, 0.2699], ["N", "2i", 0.2535, 0.0044, 0.7502], ["N", "2i", 0.2514, 0.5027, 0.2506], ["Cl", "2i", 0.0331, 0.9247, 0.1924], ["Cl", "2i", 0.0213, 0.2232, 0.0811], ["Cl", "2i", 0.0567, 0.5736, 0.4001], ["Cl", "2i", 0.0844, 0.4589, 0.8981], ["Cl", "2i", 0.0958, 0.2493, 0.347], ["Cl", "2i", 0.1758, 0.956, 0.4907], ["Cl", "2i", 0.2528, 0.7251, 0.8103], ["Cl", "2i", 0.2481, 0.2748, 0.6845], ["Cl", "2i", 0.327, 1.0434, 1.0118], ["Cl", "2i", 0.4047, 0.7493, 0.1562], ["Cl", "2i", 0.422, 0.5461, 0.6055], ["Cl", "2i", 0.4487, 0.4335, 0.1047], ["Cl", "2i", 0.4641, 0.0652, 0.3106], ["Cl", "2i", 0.4823, 0.7729, 0.4213]], "relaxed_in": "r²SCAN+U+rVV10 (U = 2.7 eV on Mo)", "starting_structure": "a measured one from the Crystallography Open Database", "slab": {"atoms": 120, "thickness_A": 25.4, "surface_cell": {"a": 10.03, "b": 13.51, "gamma": 63.9}}}, "values": {"surface_energy_J_per_m2": 0.29, "ionisation_energy_eV": 7.4, "electron_affinity_eV": 6.3, "ionisation_energy_hse06_eV": 7.48, "electron_affinity_hse06_eV": 6.03, "gap_at_face_eV": 0.85, "filled_surface_states_above_valence_top_eV": 0.25, "tensile_surface_stress_averaged_over_directions_N_per_m": 0.0, "outer_atoms_move_out_from_slab_middle_A": {"N": -0.07}, "moment_within_spheres_of_topmost_atoms_μB": {"N": 0.0, "Mo": 1.3}, "their_moment_within_spheres_in_the_crystal_μB": {"N": 0.34, "Mo": 0.32}}, "ground_state": {"method": "r²SCAN+U+rVV10", "program": "dft", "energy_above_hull_meV_per_atom": 229, "magnetic_order": "ferromagnetic"}, "notes_on_the_results": {"notes": ["In HSE06 the crystal and the slab may have their open shells in different states, so its band edges are less sure.", "In the slab's middle, the orbitals that have a U started from the crystal's own filling. Near its faces they went on from a thinner slab's, which had started from that too. The free atoms were slightly shaken. Some or all of the outer Mo ions ended in another filling than the crystal's. The outer ions' other fillings weren't searched, and one may lie lower.", "The remaining notes are on the crystal's structure and ground state.", "The crystal's relaxation moved far from the starting structure.", "A U works against bonds between atoms of Mo or W, and favours moments in their place. In this crystal, atoms of Mo or W have moments, and their polyhedra share edges or faces. Not all such neighbours really bond. But if these do, their moments, their couplings and the gap may be false, and a form with shorter bonds may be more stable.", "The gap in r²SCAN+U+rVV10 may be too narrow, but a U on Mo or W can also open a gap in a crystal that is really a metal."]}, "run_times": {"this_property": ["The learned potential PET-OMat, first guess at the structure, which DFT may not use (40 atoms): 14 s on 4 vCPUs (Intel Xeon).", "The learned potential PET-OMat, screening and relaxations of candidate slabs, 3 runs: from 2.3 min (at most 96 atoms, 1 face) to 12 min (at most 96 atoms, 11 faces) on 16 vCPUs (Intel Xeon), summing to 22 min.", "r²SCAN+U+rVV10 relaxation in a fixed cell, 4 runs (spin-polarised): from 45 s (40 atoms, 12 k-points, 7 steps) to 12 min (120 atoms, 6 k-points, cell with vacuum, 7 steps) on 16 vCPUs, summing to 23 min.", "r²SCAN+U+rVV10 single point, 5 runs (spin-polarised): from 39 s (40 atoms, 12 k-points) to 4.5 min (80 atoms, 9 k-points, cell with vacuum) on 16 vCPUs, summing to 12 min.", "r²SCAN+U+rVV10 single point with band energies, 2 runs (spin-polarised): 33 s (40 atoms, 8 k-points, bands at 1 k-point) and 15 min (120 atoms, 9 k-points, bands at 14 k-points, cell with vacuum) on 16 vCPUs (Intel Xeon).", "HSE06 single point with band energies, 2 runs (40 atoms, 6 k-points, bands at 2 k-points, spin-polarised): 2.0 min each on 32 vCPUs (Intel Xeon).", "PBEsol+U single point, 2 runs (40 atoms, 4 k-points, spin-polarised): 26 to 28 s each on 4 vCPUs (AMD EPYC).", "PBEsol+U search for the lowest filling of the orbitals (40 atoms, 4 k-points, spin-polarised, light settings): 5.2 min on 4 vCPUs (AMD EPYC).", "HSE06 single point (80 atoms, 4 k-points, spin-polarised, cell with vacuum): 4.2 h on 32 vCPUs (Intel Xeon).", "Together these used 156 vCPU-hours."]}}